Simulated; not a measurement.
{"material": "amorphous SiO₂/largely crystalline HfO₂ with an oxide layer of 75% Sn and 25% Mg", "family": "dipole layers between amorphous silica and largely crystalline hafnia", "design": {"dopant": "Sn", "codopant": "Mg", "share": 25}, "added_cations_1e14_per_cm2": {"Mg": 1.81, "Sn": 5.44}, "method": "Learned potentials made this structure. NEP89 quenched the two films, and PET-MAD relaxed them, and then, with every mass set to 25 u, melted the middle of the stack at 5000 K, held it at 3200 K for 4.5 ps, cooled it to 1400 K in 9 ps and then to 100 K, and relaxed it. r²SCAN at 500 eV (PAW, Γ point, dipole correction) then relaxed it for up to 12 steps, towards 0.12 eV/Å. Atoms tagged 0 stayed where the potentials put them, and those tagged 2 moved as one body. The undoped stacks' and crystalline oxides' values were calculated beforehand in the DFT code, with the same PAW files. A threshold shift is the vacuum step of a blank, which is the same stack with a layer of HfO₂, less this stack's.", "check_against_measurements": "This method missed its check: for six elements, differences between mean shifts were 0.32 V off, where 0.25 was allowed and predicting no change gives 0.44. That supports a large change's direction, and not its size. The other quantities are unchecked. No measured shift was compared for Sn.", "limits": "There is no silicon channel, gate metal or fixed charge, and the layer was put at the interface by hand. The potentials have no explicit long-range electrostatics. PET-MAD's energies favour large dipoles more than r²SCAN's do, so it probably exaggerates differences between layers. The slab's free faces can set its gap. The melt's height is fixed by an assumed volume for each oxide, which the added thickness mostly repeats.", "note": "This is one small glass. Its step scatters from glass to glass by 0.6 to 1.2 V, depending on the layer, so only the mean of many is a prediction. A state's shares are as the DFT code divides it among the atoms, and another division would give other shares.", "zero_of_the_shifts": "The blank only adds HfO₂ to HfO₂, which should shift nothing, yet its vacuum step lies 0.26 ± 0.05 V from that of the stack with no layer, for an unknown cause. So the zero of these shifts is unsure by about that much, and those from the blank were mostly more negative than the measured ones. This layer's mean shift is negative from the blank and positive from the stack with no layer, so the calculation doesn't show which way it moves a threshold.", "threshold_shift_of_all_cells_V": {"mean": -0.098, "standard_error": 0.077, "cells": 116, "mean_from_the_stack_with_no_layer": 0.179}, "r2SCAN": {"vacuum_step_hafnia_less_silica_eV": -1.403, "slab_gap_eV": 2.222, "highest_filled_state_shares": {"O": 0.95, "Si": 0.05, "Hf": 0.0, "Mg": 0.0, "Sn": 0.0}, "lowest_empty_state_shares": {"O": 0.6, "Si": 0.03, "Hf": 0.03, "Mg": 0.02, "Sn": 0.33}, "threshold_shift_V": -0.521, "largest_force_left_eV_per_angstrom": 0.338, "dopants": {"Mg": {"effective_coordination_number": 4.34, "oxygen_bond_angstrom": 2.013, "share_of_its_oxygens_on_Si": 0.44, "share_of_its_oxygens_on_Hf": 0.44}, "Sn": {"effective_coordination_number": 4.52, "oxygen_bond_angstrom": 2.005, "share_of_its_oxygens_on_Si": 0.27, "share_of_its_oxygens_on_Hf": 0.59}}, "Si_O_Si_bridges": 45, "oxygens_on_one_Si": 7, "O_O_bonds": 0}, "structure_from_the_learned_potentials": {"cell_angstrom": [10.5, 10.5, 29.0], "elements": "O O O O O Si O Si O O O O Si O Si O Si O Si O O O O Si O Si Si Si O Si O O O Si O Si Si O Si Si O O Si O O Si O Si O O O O O O O Si Si O O O O Si O O O O O O Si O O Si O O O O Hf O Hf Hf Hf Hf O O O O O O O Hf O O O O O O Hf O Hf Hf O O O O O O Hf O O O O Hf O Hf O O O Hf O Hf O O O O Hf O O O O O Hf Hf Hf O O Hf Hf O O Hf O Hf Hf Hf O Mg Mg O O O O O O O O Sn Sn Sn O Sn Sn O O Sn O O", "tags": "1110100010101001100111111110100100011111110100100011001110100000010000101121112222212122212111212212111121221121212122222211221222121111121121121111111111111111111111", "positions_angstrom": [[3.685, 2.177, 9.925], [2.76, 7.809, 10.032], [5.828, 8.076, 10.758], [7.817, 4.798, 7.971], [2.091, 4.191, 11.095], [1.522, 1.25, 6.221], [5.402, 3.393, 7.714], [4.64, 0.647, 6.352], [10.181, 8.48, 11.878], [2.52, 8.545, 5.401], [4.18, 4.693, 9.727], [1.077, 5.396, 6.701], [4.172, 0.77, 9.322], [9.558, 6.74, 7.933], [8.636, 4.002, 6.815], [9.363, 1.048, 9.241], [3.084, 7.543, 11.634], [3.071, 0.876, 6.107], [10.462, 2.067, 8.574], [3.867, 8.951, 12.139], [1.882, 7.532, 12.681], [7.739, 6.816, 9.798], [10.394, 2.157, 14.272], [0.374, 4.398, 10.704], [9.97, 1.216, 11.855], [0.364, 7.066, 12.301], [5.298, 9.385, 11.474], [1.106, 8.886, 6.118], [10.312, 3.763, 12.133], [4.436, 5.568, 5.719], [0.708, 10.421, 5.658], [0.586, 2.955, 9.761], [4.964, 9.688, 5.718], [10.241, 6.297, 6.513], [1.336, 2.779, 5.615], [8.778, 9.097, 12.4], [5.104, 5.124, 12.501], [7.486, 1.973, 10.937], [3.48, 3.596, 10.711], [8.796, 0.975, 10.753], [4.018, 6.262, 12.082], [9.505, 4.832, 9.814], [2.011, 4.146, 6.247], [8.222, 9.998, 11.13], [1.316, 8.785, 7.745], [4.153, 4.334, 8.199], [4.67, 3.609, 11.895], [5.995, 3.208, 6.19], [0.04, 7.7, 5.735], [4.352, 5.691, 7.34], [0.568, 6.047, 11.098], [6.302, 2.526, 16.748], [7.597, 3.036, 6.084], [9.241, 5.176, 5.846], [2.933, 10.257, 9.252], [0.313, 2.346, 12.675], [7.008, 7.021, 11.195], [9.753, 3.099, 7.556], [7.799, 7.748, 12.402], [5.626, 4.54, 5.325], [3.855, 8.33, 7.64], [4.02, 8.399, 6.01], [4.667, 7.1, 5.274], [5.421, 1.825, 5.586], [1.115, 1.322, 7.766], [5.177, 0.232, 10.533], [2.792, 3.655, 7.601], [5.012, 0.698, 7.936], [2.661, 8.774, 8.662], [3.067, 4.83, 5.206], [5.329, 4.752, 14.065], [8.626, 5.834, 8.901], [4.218, 7.559, 17.55], [5.457, 8.454, 19.655], [2.214, 2.104, 23.793], [4.768, 9.039, 15.549], [3.954, 6.678, 19.373], [4.622, 1.617, 13.725], [7.463, 8.502, 23.366], [2.212, 5.916, 22.271], [0.463, 8.503, 23.369], [0.464, 3.252, 23.368], [7.464, 7.029, 21.978], [2.118, 0.247, 20.179], [0.462, 9.754, 21.784], [3.505, 2.218, 18.889], [0.464, 1.78, 21.979], [5.714, 7.357, 23.792], [0.464, 4.504, 21.786], [2.422, 2.026, 14.785], [9.211, 9.796, 23.74], [0.559, 7.069, 18.803], [9.034, 1.912, 16.497], [7.176, 9.317, 17.61], [9.212, 2.104, 23.792], [8.357, 0.844, 19.433], [3.964, 8.502, 23.369], [7.462, 1.779, 21.978], [4.089, 9.944, 19.694], [5.712, 5.916, 22.27], [9.602, 7.659, 16.261], [3.596, 10.391, 17.825], [1.636, 4.143, 15.021], [8.806, 4.598, 15.517], [2.213, 7.355, 23.795], [1.348, 2.033, 16.543], [5.712, 0.666, 22.268], [9.213, 7.355, 23.794], [5.752, 0.494, 20.133], [2.274, 5.617, 20.093], [3.961, 4.502, 21.787], [2.904, 9.077, 16.484], [7.462, 9.753, 21.782], [6.032, 8.003, 16.711], [3.961, 9.752, 21.785], [5.6, 5.797, 20.132], [2.21, 9.797, 23.743], [2.212, 0.667, 22.269], [0.463, 7.03, 21.979], [9.213, 0.667, 22.267], [5.713, 2.106, 23.793], [5.712, 4.548, 23.745], [3.937, 2.966, 15.926], [9.261, 5.775, 20.184], [7.463, 3.251, 23.369], [3.963, 1.78, 21.979], [0.626, 4.789, 17.403], [3.963, 7.028, 21.982], [7.461, 4.503, 21.785], [2.21, 4.546, 23.745], [7.926, 2.238, 18.126], [9.213, 5.916, 22.27], [7.266, 9.644, 19.605], [9.173, 8.737, 19.602], [8.755, 9.83, 13.798], [1.761, 1.358, 18.433], [4.669, 3.292, 17.905], [9.212, 4.545, 23.742], [8.868, 3.847, 18.667], [0.854, 8.932, 19.7], [5.713, 9.797, 23.742], [0.5, 4.757, 19.522], [7.427, 5.015, 19.625], [3.963, 3.251, 23.37], [2.761, 8.267, 19.804], [4.311, 10.06, 13.98], [8.794, 1.017, 14.682], [7.237, 2.162, 13.889], [10.099, 6.435, 13.569], [0.787, 2.805, 19.31], [1.07, 9.841, 17.962], [6.897, 7.002, 15.279], [2.134, 7.318, 15.892], [1.907, 2.055, 12.84], [6.478, 5.617, 11.803], [8.748, 6.479, 14.946], [6.159, 1.557, 12.301], [2.23, 5.471, 16.39], [3.696, 5.074, 17.778], [9.218, 7.366, 18.128], [10.336, 3.422, 15.977], [2.65, 0.018, 15.031], [5.988, 10.071, 12.77], [5.703, 2.973, 14.908], [6.34, 3.39, 19.054], [7.418, 6.496, 18.171]]}, "structure_after_r2SCAN": {"cell_angstrom": [10.5, 10.5, 29.0], "elements": "O O O O O Si O Si O O O O Si O Si O Si O Si O O O O Si O Si Si Si O Si O O O Si O Si Si O Si Si O O Si O O Si O Si O O O O O O O Si Si O O O O Si O O O O O O Si O O Si O O O O Hf O Hf Hf Hf Hf O O O O O O O Hf O O O O O O Hf O Hf Hf O O O O O O Hf O O O O Hf O Hf O O O Hf O Hf O O O O Hf O O O O O Hf Hf Hf O O Hf Hf O O Hf O Hf Hf Hf O Mg Mg O O O O O O O O Sn Sn Sn O Sn Sn O O Sn O O", "tags": "1110100010101001100111111110100100011111110100100011001110100000010000101121112222212122212111212212111121221121212122222211221222121111121121121111111111111111111111", "positions_angstrom": [[3.652, 2.181, 9.935], [2.678, 7.792, 10.016], [5.778, 8.042, 10.731], [7.817, 4.798, 7.971], [2.016, 4.234, 11.051], [1.522, 1.25, 6.221], [5.402, 3.393, 7.714], [4.64, 0.647, 6.352], [10.122, 8.511, 11.916], [2.52, 8.545, 5.401], [4.133, 4.701, 9.721], [1.077, 5.396, 6.701], [4.164, 0.784, 9.32], [9.558, 6.74, 7.933], [8.636, 4.002, 6.815], [9.34, 1.016, 9.172], [2.99, 7.57, 11.622], [3.071, 0.876, 6.107], [10.462, 2.067, 8.574], [3.783, 8.99, 12.056], [1.82, 7.595, 12.711], [7.711, 6.763, 9.823], [10.18, 2.114, 14.235], [0.318, 4.397, 10.744], [9.89, 1.141, 11.789], [0.286, 7.11, 12.413], [5.247, 9.357, 11.43], [1.106, 8.886, 6.118], [10.154, 3.736, 12.114], [4.436, 5.568, 5.719], [0.708, 10.421, 5.658], [0.524, 2.915, 9.808], [4.964, 9.688, 5.718], [10.241, 6.297, 6.513], [1.336, 2.779, 5.615], [8.694, 9.106, 12.37], [4.984, 5.157, 12.52], [7.463, 1.938, 10.895], [3.414, 3.615, 10.703], [8.744, 0.919, 10.663], [3.928, 6.318, 12.097], [9.553, 4.857, 9.766], [2.011, 4.146, 6.247], [8.148, 9.949, 11.053], [1.316, 8.785, 7.745], [4.153, 4.334, 8.199], [4.526, 3.682, 11.917], [5.995, 3.208, 6.19], [0.04, 7.7, 5.735], [4.352, 5.691, 7.34], [0.434, 6.025, 11.273], [5.872, 2.512, 16.672], [7.597, 3.036, 6.084], [9.241, 5.176, 5.846], [2.942, 10.249, 9.258], [0.126, 2.307, 12.633], [6.944, 6.99, 11.195], [9.753, 3.099, 7.556], [7.756, 7.719, 12.395], [5.626, 4.54, 5.325], [3.855, 8.33, 7.64], [4.02, 8.399, 6.01], [4.667, 7.1, 5.274], [5.421, 1.825, 5.586], [1.115, 1.322, 7.766], [5.182, 0.218, 10.508], [2.792, 3.655, 7.601], [5.012, 0.698, 7.936], [2.661, 8.774, 8.662], [3.067, 4.83, 5.206], [5.181, 4.77, 14.085], [8.626, 5.834, 8.901], [3.894, 7.531, 17.384], [4.807, 8.645, 19.573], [1.626, 2.299, 23.733], [4.583, 9.053, 15.407], [3.437, 6.908, 19.307], [4.575, 1.57, 13.51], [6.876, 8.697, 23.306], [1.624, 6.11, 22.211], [-0.125, 8.698, 23.309], [-0.124, 3.446, 23.308], [6.876, 7.224, 21.918], [1.575, 0.432, 20.169], [-0.125, 9.948, 21.724], [3.13, 1.964, 18.66], [-0.124, 1.975, 21.918], [5.127, 7.552, 23.732], [-0.124, 4.698, 21.726], [2.012, 2.007, 14.798], [8.623, 9.991, 23.679], [-0.011, 7.256, 18.766], [8.666, 2.043, 16.494], [6.738, 9.297, 17.596], [8.624, 2.299, 23.732], [7.767, 0.958, 19.386], [3.376, 8.696, 23.309], [6.874, 1.974, 21.918], [3.456, 10.193, 19.602], [5.125, 6.11, 22.21], [8.98, 7.754, 16.301], [2.639, 10.198, 17.713], [1.232, 4.214, 15.001], [8.439, 4.664, 15.298], [1.625, 7.55, 23.734], [0.928, 2.111, 16.51], [5.124, 0.861, 22.208], [8.625, 7.55, 23.734], [5.177, 0.65, 20.07], [1.727, 5.824, 20.03], [3.373, 4.696, 21.727], [2.754, 8.992, 16.205], [6.875, 9.947, 21.722], [5.774, 7.909, 16.613], [3.373, 9.946, 21.725], [5.053, 5.984, 20.078], [1.623, 9.992, 23.682], [1.625, 0.861, 22.209], [-0.124, 7.225, 21.919], [8.625, 0.862, 22.207], [5.125, 2.301, 23.733], [5.125, 4.742, 23.684], [3.596, 2.927, 15.728], [8.656, 5.965, 20.096], [6.875, 3.446, 23.309], [3.376, 1.974, 21.919], [0.081, 4.936, 17.333], [3.375, 7.223, 21.922], [6.873, 4.697, 21.725], [1.622, 4.741, 23.685], [7.458, 2.361, 18.071], [8.626, 6.111, 22.209], [6.668, 9.769, 19.581], [8.505, 8.774, 19.732], [8.605, 9.873, 13.748], [1.102, 1.454, 18.412], [4.155, 3.265, 17.759], [8.625, 4.74, 23.682], [8.358, 3.945, 18.713], [0.225, 9.098, 19.763], [5.126, 9.992, 23.682], [-0.032, 4.965, 19.476], [6.836, 5.11, 19.579], [3.375, 3.446, 23.31], [2.176, 8.456, 19.705], [4.142, 10.125, 13.838], [8.594, 0.988, 14.756], [7.109, 2.148, 13.933], [10.037, 6.608, 13.752], [0.413, 3.05, 19.273], [-0.112, 10.324, 18.324], [6.556, 7.04, 15.035], [1.633, 7.384, 15.849], [1.72, 2.086, 12.828], [6.38, 5.62, 11.836], [8.435, 6.576, 14.835], [6.217, 1.436, 12.296], [1.728, 5.551, 16.368], [3.152, 5.05, 17.716], [8.624, 7.499, 18.184], [9.935, 3.52, 15.878], [2.451, 0.044, 14.86], [5.953, 9.976, 12.745], [5.434, 2.934, 14.788], [5.79, 3.51, 18.917], [6.847, 6.526, 18.04]]}, "run_times": ["melt and quench of 2 cells with the learned potential PET-MAD, 64 runs (166 atoms): 2,126 to 6,181 s each on 4 vCPUs (AMD EPYC, Intel Xeon).", "r²SCAN relaxation, 127 runs (166 atoms): 137 to 1,280 s each on 16 vCPUs (AMD EPYC, Intel Xeon).", "HSE06 single point, 4 runs (166 atoms): 487 to 764 s each on 16 vCPUs (AMD EPYC, Intel Xeon)."]}